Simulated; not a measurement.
{"defect": "a vacancy of Ge", "place": "6.1 Å into the Si₀.₂₅Ge₀.₇₅ from interface 2, relaxed Si₀.₂₅Ge₀.₇₅(001) under SiO₂", "stack": "SiO₂ on relaxed Si₀.₂₅Ge₀.₇₅(001)", "series": ["the Ge vacancy in a stack of SiO₂ on relaxed Si₀.₂₅Ge₀.₇₅(001), by its depth at interface 2, relaxed Si₀.₂₅Ge₀.₇₅(001) under SiO₂"], "model": "The clean cell has 212 atoms and is 11.2 × 11.2 Å in the plane. It repeats 18 Å of Si₀.₂₅Ge₀.₇₅ and 12 Å of amorphous SiO₂, with no vacuum. In the plane the Si₀.₂₅Ge₀.₇₅ has r²SCAN's lattice constant (a = 5.611 Å). The alloy is ordered, but its atoms that bond to the film's anions are all Si, and those that bear H are Ge. Its band edges are those of a 16-atom cell of another order, which in r²SCAN lay within 0.06 eV (about 10% of the gap) of the mean of six random 64-atom ones. The film is one small, fully bonded network of about 2.2 g/cm³, which stands in for the glass. The channel's atoms with one, two and three bonds to O number 5, 2 and 1 at interface 1, and 4, 3 and 2 at interface 2. The cell has the bonds of a model of SiO₂ on relaxed Si₀.₅Ge₀.₅(001). That is one of 48 networks that were annealed by switching bonds under a model of springs, with four H atoms on chosen sorts of site. The learned potential PET-MAD relaxed the lowest, and r²SCAN chose among eight for a low energy, a clean gap, a small field in the channel and a usual density. The cell was aged until 47 anneals and pushes with PET-MAD proposed nothing that r²SCAN put 0.01 eV lower. r²SCAN then relaxed its atoms and its period. A real interface has many local structures, and this is only one. The alloy's order has two planes of pure Ge and two of half Ge in turn, which a trend with depth will follow.", "method": "Plane-wave PAW DFT in our DFT code, with waves that fade out about a cutoff of 510 eV and end at 561, the one k-point (¼, ¼, ¼) and 0.01 eV of Gaussian smearing. The meta-GGA r²SCAN and the screened hybrid HSE06 each relaxed all the atoms, at a fixed lattice. The learned potential PET-MAD, which knows no charge, relaxed 64 starts near this site and proposed 18 forms. Rough neutral single points, and then the relaxed states' orbitals, suggested which charges could be stable with the Fermi level between about -0.2 and 1.1 eV on HSE06's scale below. No charge past ±4 was tried, nor past ±2 in a cell that differs from the clean one only by an O atom or an added H. r²SCAN relaxed the likeliest forms, and some that were built by rule, with the charge +2, +1, 0, −1, −2, −3 or −4. In each charge that it held, it also relaxed any new form among the lowest two that another learned potential found from those forms and 32 or more distortions. That search had two rounds, whose starts and forms are counted together, repeats included. The second had more and other distortions, and handed up to twice as many forms to r²SCAN. HSE06 relaxed the lowest of them and further starts, with the charge +2, +1, 0, −1, −2, −3 or −4. Each charge's lowest state was then solved again, in every functional, with a free spin and a search for lower electronic states. A charge counts only if it stays at the defect. Its periodic images are removed by this study's own solution of Komsa and Pasquarello's model, with a Gaussian charge and a fitted dipole between layers of calculated permittivity, lined up at the far atoms. As a check, HSE06 relaxed each state again in a cell of twice the area, without that search. A layer's band edges are calculated apart, in the same functional on a k-mesh, and lined up by the potential at its inner atoms. They are the bulk material's, and lack a thin layer's confinement, though a monolayer's are those of the lone sheet. A crystal's have r²SCAN's shift from spin–orbit coupling, which nothing else has, and a glass's lie in the tails of its bands. No energy has vibrations or temperature.", "known_errors": "Against 10 measured levels of dangling bonds at Si and SiC under SiO₂, HSE06 was 0.58 eV off on average (28% of the gap). That failed our check, as it did no better between like cases than predicting no change. On Si its +1/0 levels were on average 0.31 eV too low (28%), and its 0/−1 levels 0.13 eV too high (12%). On SiC those of a C adatom over a second-layer C, which may not be the measured centre, were 2.01 eV too high (62%). Against 46 measured levels of main-group defects in bulk crystals, placed in the middle of such stacks' channels, HSE06 gave a value for 43, and was 0.13 eV off on average (7% of the gap). That missed our marks, but beat predicting no change between like cases. Against 24 measured levels of transition metals placed likewise, HSE06 was 0.18 eV off on average (13% of the gap). That passed our check. Against 9 measured levels in insulators, which are less surely assigned, HSE06 gave a value for 7, and was 0.54 eV off on average (8% of the insulator's calculated gap), mostly too low. That missed our marks, but beat predicting no change between like cases. Against 36 measured valence offsets at insulators, HSE06 was 0.73 eV off on average (36% of their size), mostly too low. That missed our marks, but beat predicting no change between like cases. HSE06's isotropic hyperfine couplings were a median of 22% from 9 measured ones. That missed our marks, but beat predicting no change between like cases. This stack's HSE06 barrier for electrons from Si₀.₂₅Ge₀.₇₅ into amorphous SiO₂, as a mean over its interfaces, is 0.81 eV (26%) under one laboratory's measurement. A 4×4 k-mesh moved r²SCAN's formation energies of seven defects by up to 0.03 eV (about 1%) in a stack on Si that is 12 Å wide, and a Si vacancy's by 0.18 eV (about 5%) in one of 11 Å. The search for forms had one round unless the method says two, and it can miss a lower one, above all in a glass. After one round, a harder search put some charge over 0.1 eV lower in r²SCAN in 18 of 70 random defects, by 0.55 eV on average (19% of those formation energies) and up to 1.3. After two, a third round did so in 8 of 50 others, by 0.47 eV on average (23% of those formation energies) and up to 1.0. A state with fewer than two unpaired electrons had our DFT code's light search for lower electronic states, and its standard one lowered none of 180 such states. In 139 defects, VASP's r²SCAN levels on the same structures differed by 0.02 eV on average (0.8% of the first layer's HSE06 gap).", "notes": ["In r²SCAN charge −2 lies 0.32 eV lower, by its relaxation alone, once the defect has moved to a site nearby, which isn't counted here.", "A cell of twice the area moves HSE06's energy of charge +1 by +0.20 eV, so the values aren't converged to better than that.", "At a level outside the gap of Si₀.₂₅Ge₀.₇₅, one of the two charges would in time give its carrier to those bands. It stays at the defect here, since this thin cell's gap is wider or its own atoms hold it.", "In r²SCAN charge 0 and −2 has another spin than in HSE06."], "conventions": "Edges, levels and orbitals count from each functional's own valence edge of Si₀.₂₅Ge₀.₇₅, where that layer comes nearest to the defect. A formation energy has the Fermi level there, and exchanges atoms with Ge. A solid element has its r²SCAN structure, a dense k-mesh, and no spin unless it's Cr, Mn, Fe, Co or Ni. Atoms keep their numbers in the clean stack. The near atoms' places count from the defect's centre, with z across the layers. Each is at its periodic image nearest that, so a bond may cross the cell's edge. An IAO charge is an atom's charge in our DFT code's intrinsic atomic orbitals. A distortion includes any shift of whole layers against each other, which so small a cell can exaggerate.", "the_site_in_the_clean_stack_in_HSE06": {"atoms": [{"atom": "Ge33", "bonds_angstrom": ["Si 2.413", "Ge 2.443", "Ge 2.452", "Ge 2.458"], "bond_angles_degrees": [107.7, 109.0, 109.5, 109.7, 110.0, 110.8], "iao_charge": -0.02}], "distances_between_its_neighbours_angstrom": [3.97, 3.97, 3.98, 3.99, 4.0, 4.01]}, "band_edges_eV": {"HSE06": {"Si₀.₂₅Ge₀.₇₅": {"valence": 0.0, "conduction": 0.83}, "amorphous SiO₂": {"valence": -4.37, "conduction": 3.1}}, "HISS": {"Si₀.₂₅Ge₀.₇₅": {"valence": 0.0, "conduction": 1.11}, "amorphous SiO₂": {"valence": -4.91, "conduction": 3.63}}, "TASK": {"Si₀.₂₅Ge₀.₇₅": {"valence": 0.0, "conduction": 0.82}, "amorphous SiO₂": {"valence": -4.13, "conduction": 4.37}}, "r²SCAN": {"Si₀.₂₅Ge₀.₇₅": {"valence": 0.0, "conduction": 0.48}, "amorphous SiO₂": {"valence": -3.73, "conduction": 2.63}}, "G₀W₀ from HSE06, in the bulk crystal, on HSE06's scale, with no like correction to the defect's levels": {"known_error": "G₀W₀'s edges aren't shown to be better than the hybrids'. It has no vertex terms or vibrations, its gap of Si is 1.41 eV, or 26% over the 1.12 measured at room temperature, and a start from r²SCAN made seven crystals' gaps 6 to 15% narrower.", "Si₀.₂₅Ge₀.₇₅": {"valence": -0.53, "conduction": 0.48}}}, "lowest held charges as the Fermi level rises through the gap of Si₀.₂₅Ge₀.₇₅": {"HSE06": ["0", "−1", "−2", "−3"], "HISS": ["+1", "0", "−1", "−2"], "TASK": ["0", "−1", "−2"], "r²SCAN": ["0", "−1", "−2"]}, "charge_transition_levels": [{"charges": "+1/0", "eV": {"HSE06": -0.14, "HISS": 0.16, "TASK": -0.25, "r²SCAN": -0.25}, "against Si₀.₂₅Ge₀.₇₅": {"under the valence edge": ["HSE06", "TASK", "r²SCAN"], "in the gap": ["HISS"]}, "in_HSE06": {"both_charges_can_be_the_lowest": true, "from the edges of Si₀.₂₅Ge₀.₇₅, eV": {"over_valence": -0.14, "under_conduction": 0.97}, "from the edges of amorphous SiO₂, eV": {"over_valence": 4.23, "under_conduction": 3.24}, "at the fixed atoms of charge +1": {"vertical_level_eV": 0.01, "relaxation_energy_eV": 0.15}, "at the fixed atoms of charge 0": {"vertical_level_eV": -0.41, "relaxation_energy_eV": 0.27}, "eV in a cell of twice the area": -0.28}}, {"charges": "0/−1", "eV": {"HSE06": 0.18, "HISS": 0.32, "TASK": 0.1, "r²SCAN": 0.01}, "against Si₀.₂₅Ge₀.₇₅": {"in the gap": ["HSE06", "HISS", "TASK", "r²SCAN"]}, "in_HSE06": {"both_charges_can_be_the_lowest": true, "from the edges of Si₀.₂₅Ge₀.₇₅, eV": {"over_valence": 0.18, "under_conduction": 0.65}, "from the edges of amorphous SiO₂, eV": {"over_valence": 4.55, "under_conduction": 2.92}, "at the fixed atoms of charge 0": {"vertical_level_eV": 0.37, "relaxation_energy_eV": 0.19}, "at the fixed atoms of charge −1": {"vertical_level_eV": 0.03, "relaxation_energy_eV": 0.15}, "eV in a cell of twice the area": 0.23}}, {"charges": "−1/−2", "eV": {"HSE06": 0.61, "HISS": 0.82, "TASK": 0.53, "r²SCAN": 0.38}, "against Si₀.₂₅Ge₀.₇₅": {"in the gap": ["HSE06", "HISS", "TASK", "r²SCAN"]}, "in_HSE06": {"both_charges_can_be_the_lowest": true, "from the edges of Si₀.₂₅Ge₀.₇₅, eV": {"over_valence": 0.61, "under_conduction": 0.22}, "from the edges of amorphous SiO₂, eV": {"over_valence": 4.98, "under_conduction": 2.49}, "at the fixed atoms of charge −1": {"vertical_level_eV": 0.72, "relaxation_energy_eV": 0.11}, "at the fixed atoms of charge −2": {"vertical_level_eV": 0.41, "relaxation_energy_eV": 0.2}, "eV in a cell of twice the area": 0.57}}, {"charges": "−2/−3", "eV": {"HSE06": 0.8, "HISS": 1.15, "TASK": 0.86, "r²SCAN": 0.61}, "against Si₀.₂₅Ge₀.₇₅": {"in the gap": ["HSE06"], "over the conduction edge": ["HISS", "TASK", "r²SCAN"]}, "in_HSE06": {"both_charges_can_be_the_lowest": true, "from the edges of Si₀.₂₅Ge₀.₇₅, eV": {"over_valence": 0.8, "under_conduction": 0.03}, "from the edges of amorphous SiO₂, eV": {"over_valence": 5.17, "under_conduction": 2.3}, "at the fixed atoms of charge −2": {"vertical_level_eV": 0.97, "relaxation_energy_eV": 0.16}, "at the fixed atoms of charge −3": {"vertical_level_eV": 0.72, "relaxation_energy_eV": 0.08}, "eV in a cell of twice the area": 0.8}}, {"charges": "−3/−4", "eV": {"HSE06": 1.1, "HISS": 1.41, "TASK": 1.12, "r²SCAN": 0.88}, "against Si₀.₂₅Ge₀.₇₅": {"over the conduction edge": ["HSE06", "HISS", "TASK", "r²SCAN"]}, "in_HSE06": {"both_charges_can_be_the_lowest": true, "from the edges of Si₀.₂₅Ge₀.₇₅, eV": {"over_valence": 1.1, "under_conduction": -0.27}, "from the edges of amorphous SiO₂, eV": {"over_valence": 5.47, "under_conduction": 2.0}, "at the fixed atoms of charge −3": {"vertical_level_eV": 1.26, "relaxation_energy_eV": 0.16}, "at the fixed atoms of charge −4": {"vertical_level_eV": 1.0, "relaxation_energy_eV": 0.1}, "eV in a cell of twice the area": 1.09}}], "U = E(q+1) + E(q−1) − 2E(q), in eV, by q": {"+1": {"r²SCAN": 0.41}, "0": {"HSE06": 0.32, "HISS": 0.16, "TASK": 0.36, "r²SCAN": 0.26}, "−1": {"HSE06": 0.43, "HISS": 0.5, "TASK": 0.43, "r²SCAN": 0.36}, "−2": {"HSE06": 0.19, "HISS": 0.33, "TASK": 0.34, "r²SCAN": 0.23}, "−3": {"HSE06": 0.3, "HISS": 0.26, "TASK": 0.26, "r²SCAN": 0.27}}, "charge_states": [{"charge": "+1", "formation_energy_eV": {"HSE06": 3.7, "HISS": 4.02, "r²SCAN": 3.63}, "in_HSE06": {"net_spin_moment_mu_B": 1, "atoms": [{"atom": "Si26", "bonds_angstrom": {"Si34": 2.342, "Ge18": 2.399, "Ge17": 2.412}, "bond_angles_degrees": [107.4, 111.5, 111.5], "iao_charge": 0.01, "iao_charge_in_the_clean_stack": 0.07}, {"atom": "Ge41", "bonds_angstrom": {"Si38": 2.447, "Ge54": 2.472, "Ge49": 2.506}, "bond_angles_degrees": [102.3, 103.2, 106.9], "iao_charge": -0.02, "iao_charge_in_the_clean_stack": -0.02}, {"atom": "Ge25", "bonds_angstrom": {"Si40": 2.426, "Ge22": 2.495, "Ge19": 2.569}, "bond_angles_degrees": [103.7, 107.6, 108.8], "iao_charge": -0.04, "iao_charge_in_the_clean_stack": -0.02}, {"atom": "Ge42", "bonds_angstrom": {"Si36": 2.413, "Ge51": 2.436, "Ge50": 2.448}, "bond_angles_degrees": [110.2, 112.4, 113.4], "iao_charge": 0.07, "iao_charge_in_the_clean_stack": -0.02}], "distances_across_the_defect_angstrom": {"Ge41–Ge25": 3.41, "Si26–Ge41": 3.79, "Ge25–Ge42": 3.8, "Ge41–Ge42": 3.87, "Si26–Ge25": 3.91, "Si26–Ge42": 4.14}, "largest_move_of_a_host_atom_angstrom": {"within 5 Å": 0.32, "beyond": 0.12}, "hirshfeld_spins": {"Si26": 0.45, "Ge25": 0.13}, "hyperfine_couplings_MHz": [{"atom": "Si26", "isotope": "Si-29", "isotropic": -303.3, "principal_values": [-413.5, -248.8, -247.6]}, {"atom": "Ge25", "isotope": "Ge-73", "isotropic": -64.1, "principal_values": [-75.5, -58.9, -57.9]}, {"atom": "Ge31", "isotope": "Ge-73", "isotropic": -23.8, "principal_values": [-27.5, -22.4, -21.7]}, {"atom": "Si34", "isotope": "Si-29", "isotropic": -11.6, "principal_values": [-17.5, -10.4, -6.9]}], "localised_orbitals": [{"eV": -0.67, "spin": "up", "filling": 1.0, "share_on_the_near_atoms": 0.48, "largest_shares": {"Si26": 0.19, "Ge25": 0.08, "Ge13": 0.04, "Ge31": 0.03}}, {"eV": 0.02, "spin": "up", "filling": 0.0, "share_on_the_near_atoms": 0.6, "largest_shares": {"Ge25": 0.15, "Ge42": 0.12, "Ge41": 0.09, "Ge19": 0.04}}, {"eV": 0.05, "spin": "down", "filling": 0.0, "share_on_the_near_atoms": 0.61, "largest_shares": {"Ge25": 0.22, "Ge42": 0.09, "Ge22": 0.04, "Si40": 0.04}}, {"eV": 0.2, "spin": "down", "filling": 0.0, "share_on_the_near_atoms": 0.61, "largest_shares": {"Ge42": 0.21, "Ge41": 0.14, "Si38": 0.05, "Si36": 0.04}}], "included_correction_for_periodic_images_eV": 0.01, "near_atoms_angstrom": {"Ge41": [-1.34, 1.16, 1.23], "Ge25": [-1.33, -1.3, -1.14], "Si26": [1.41, 1.47, -1.37], "Ge42": [1.43, -1.54, 1.47], "Ge49": [0.0, 2.64, 2.75], "Ge19": [0.16, -2.68, -2.71], "Ge22": [-2.9, 0.03, -2.55], "Ge18": [2.73, 0.05, -2.77], "Si38": [-2.76, 2.74, 0.02], "Si34": [2.75, 2.79, 0.03], "Ge50": [2.75, 0.0, 2.85], "Ge54": [-2.79, -0.06, 2.81], "Si40": [-2.8, -2.82, 0.07], "Si36": [2.8, -2.84, -0.02], "Ge17": [0.03, 2.83, -2.81], "Ge51": [-0.03, -2.89, 2.88], "Ge9": [-1.6, 1.46, -4.01]}}, "change of HSE06's formation energy in a cell of twice the area, eV": 0.2}, {"charge": "0", "formation_energy_eV": {"HSE06": 3.56, "HISS": 4.19, "r²SCAN": 3.39}, "in_HSE06": {"net_spin_moment_mu_B": 0, "atoms": [{"atom": "Si26", "bonds_angstrom": {"Si34": 2.358, "Ge17": 2.431, "Ge18": 2.52}, "bond_angles_degrees": [98.6, 102.7, 109.1], "iao_charge": 0.01, "iao_charge_in_the_clean_stack": 0.07}, {"atom": "Ge41", "bonds_angstrom": {"Si38": 2.439, "Ge49": 2.461, "Ge54": 2.618}, "bond_angles_degrees": [97.5, 98.1, 107.0], "iao_charge": 0.0, "iao_charge_in_the_clean_stack": -0.02}, {"atom": "Ge25", "bonds_angstrom": {"Si40": 2.424, "Ge19": 2.512, "Ge22": 2.584}, "bond_angles_degrees": [96.9, 104.4, 110.3], "iao_charge": -0.07, "iao_charge_in_the_clean_stack": -0.02}, {"atom": "Ge42", "bonds_angstrom": {"Si36": 2.435, "Ge51": 2.452, "Ge50": 2.56}, "bond_angles_degrees": [100.8, 103.0, 109.0], "iao_charge": 0.0, "iao_charge_in_the_clean_stack": -0.02}], "distances_across_the_defect_angstrom": {"Si26–Ge41": 3.04, "Ge25–Ge42": 3.17, "Ge41–Ge25": 3.56, "Ge41–Ge42": 3.63, "Si26–Ge25": 3.71, "Si26–Ge42": 3.73}, "largest_move_of_a_host_atom_angstrom": {"within 5 Å": 0.51, "beyond": 0.26}, "localised_orbitals": [{"eV": 0.36, "spin": "both", "filling": 0.0, "share_on_the_near_atoms": 0.59, "largest_shares": {"Ge42": 0.17, "Ge25": 0.13, "Ge22": 0.06, "Ge50": 0.04}}, {"eV": 0.5, "spin": "both", "filling": 0.0, "share_on_the_near_atoms": 0.61, "largest_shares": {"Ge41": 0.18, "Si26": 0.15, "Ge54": 0.06, "Ge18": 0.05}}], "included_correction_for_periodic_images_eV": 0.0, "near_atoms_angstrom": {"Ge41": [-1.05, 1.41, 1.06], "Ge25": [-1.13, -1.46, -1.03], "Si26": [1.12, 1.48, -1.07], "Ge42": [1.14, -1.49, 1.18], "Ge18": [2.53, 0.06, -2.59], "Ge22": [-2.77, -0.03, -2.42], "Ge54": [-2.62, 0.03, 2.64], "Ge50": [2.61, -0.06, 2.71], "Si34": [2.72, 2.8, 0.05], "Ge19": [0.15, -2.78, -2.75], "Si38": [-2.75, 2.81, 0.01], "Ge49": [0.03, 2.77, 2.8], "Ge17": [0.01, 2.84, -2.76], "Si36": [2.76, -2.86, -0.02], "Si40": [-2.8, -2.87, 0.04], "Ge51": [-0.01, -2.89, 2.84], "Ge9": [-1.59, 1.43, -3.95]}}, "change of HSE06's formation energy in a cell of twice the area, eV": 0.06, "higher_forms_without_the_electronic_search": {"HSE06": [{"eV_higher": 0.05, "net_spin_moment_mu_B": 2}], "r²SCAN": [{"eV_higher": 0.0, "net_spin_moment_mu_B": 0}]}}, {"charge": "−1", "formation_energy_eV": {"HSE06": 3.74, "HISS": 4.51, "r²SCAN": 3.4}, "in_HSE06": {"net_spin_moment_mu_B": 1, "atoms": [{"atom": "Si26", "bonds_angstrom": {"Si34": 2.358, "Ge17": 2.436, "Ge18": 2.496}, "bond_angles_degrees": [99.1, 103.5, 109.5], "iao_charge": -0.01, "iao_charge_in_the_clean_stack": 0.07}, {"atom": "Ge41", "bonds_angstrom": {"Si38": 2.488, "Ge49": 2.581, "Ge54": 2.682}, "bond_angles_degrees": [89.0, 94.1, 98.5], "iao_charge": 0.03, "iao_charge_in_the_clean_stack": -0.02}, {"atom": "Ge25", "bonds_angstrom": {"Si40": 2.42, "Ge22": 2.495, "Ge19": 2.576}, "bond_angles_degrees": [101.6, 103.7, 104.3], "iao_charge": -0.13, "iao_charge_in_the_clean_stack": -0.02}, {"atom": "Ge42", "bonds_angstrom": {"Si36": 2.419, "Ge51": 2.444, "Ge50": 2.457}, "bond_angles_degrees": [106.9, 108.2, 108.8], "iao_charge": -0.07, "iao_charge_in_the_clean_stack": -0.02}], "distances_across_the_defect_angstrom": {"Si26–Ge41": 2.86, "Ge41–Ge25": 3.02, "Ge41–Ge42": 3.53, "Ge25–Ge42": 3.66, "Si26–Ge25": 3.68, "Si26–Ge42": 3.84}, "largest_move_of_a_host_atom_angstrom": {"within 5 Å": 0.79, "beyond": 0.28}, "hirshfeld_spins": {"Ge42": 0.39}, "hyperfine_couplings_MHz": [{"atom": "Ge42", "isotope": "Ge-73", "isotropic": -139.6, "principal_values": [-180.8, -119.2, -118.8]}, {"atom": "Ge25", "isotope": "Ge-73", "isotropic": -45.6, "principal_values": [-48.8, -44.7, -43.5]}, {"atom": "Si36", "isotope": "Si-29", "isotropic": -5.7, "principal_values": [-16.6, -1.2, 0.9]}, {"atom": "Ge61", "isotope": "Ge-73", "isotropic": -11.5, "principal_values": [-16.4, -9.2, -8.9]}], "localised_orbitals": [{"eV": -0.14, "spin": "up", "filling": 1.0, "share_on_the_near_atoms": 0.53, "largest_shares": {"Ge25": 0.11, "Si26": 0.1, "Ge54": 0.06, "Ge49": 0.04}}, {"eV": -0.08, "spin": "down", "filling": 1.0, "share_on_the_near_atoms": 0.54, "largest_shares": {"Ge25": 0.13, "Si26": 0.11, "Ge54": 0.06, "Ge49": 0.04}}, {"eV": 0.04, "spin": "up", "filling": 1.0, "share_on_the_near_atoms": 0.49, "largest_shares": {"Ge42": 0.17, "Ge25": 0.06, "Ge22": 0.04, "Si36": 0.03}}, {"eV": 0.72, "spin": "down", "filling": 0.0, "share_on_the_near_atoms": 0.59, "largest_shares": {"Ge42": 0.17, "Ge25": 0.07, "Si26": 0.07, "Ge41": 0.05}}, {"eV": 0.81, "spin": "up", "filling": 0.0, "share_on_the_near_atoms": 0.59, "largest_shares": {"Ge41": 0.15, "Si26": 0.11, "Ge54": 0.06, "Ge25": 0.06}}, {"eV": 0.9, "spin": "down", "filling": 0.0, "share_on_the_near_atoms": 0.62, "largest_shares": {"Ge42": 0.15, "Ge41": 0.12, "Si38": 0.06, "Si26": 0.06}}], "included_correction_for_periodic_images_eV": 0.03, "near_atoms_angstrom": {"Ge41": [-0.98, 1.14, 0.81], "Ge25": [-1.36, -1.22, -1.04], "Si26": [1.13, 1.49, -1.08], "Ge42": [1.36, -1.45, 1.39], "Ge18": [2.52, 0.07, -2.6], "Ge54": [-2.61, 0.01, 2.62], "Ge49": [0.01, 2.61, 2.68], "Ge19": [0.06, -2.66, -2.64], "Si38": [-2.71, 2.72, -0.02], "Ge22": [-2.95, -0.02, -2.55], "Si34": [2.72, 2.81, 0.06], "Ge17": [0.0, 2.85, -2.76], "Ge50": [2.77, -0.05, 2.85], "Si40": [-2.83, -2.82, 0.03], "Si36": [2.79, -2.86, 0.05], "Ge51": [0.04, -2.88, 2.86], "Ge9": [-1.63, 1.46, -3.97]}}, "change of HSE06's formation energy in a cell of twice the area, eV": 0.11, "higher_forms_without_the_electronic_search": {"HSE06": [{"eV_higher": 0.13, "net_spin_moment_mu_B": 3}], "r²SCAN": [{"eV_higher": 0.06, "net_spin_moment_mu_B": 1}, {"eV_higher": 0.11, "net_spin_moment_mu_B": 3}, {"eV_higher": 1.1, "net_spin_moment_mu_B": 1, "new_bonds_angstrom": {"Ge17–Ge18": 2.54, "Si26–Ge29": 2.55, "Si26–Ge42": 2.62}, "broken_bonds_angstrom": {"Ge17–Si26": 4.06, "Ge18–Ge29": 3.77}}]}}, {"charge": "−2", "formation_energy_eV": {"HSE06": 4.35, "HISS": 5.33, "r²SCAN": 3.78}, "in_HSE06": {"net_spin_moment_mu_B": 2, "atoms": [{"atom": "Si26", "bonds_angstrom": {"Si34": 2.37, "Ge17": 2.447, "Ge18": 2.464}, "bond_angles_degrees": [99.1, 103.4, 103.8], "iao_charge": -0.09, "iao_charge_in_the_clean_stack": 0.07}, {"atom": "Ge41", "bonds_angstrom": {"Si38": 2.448, "Ge49": 2.486, "Ge54": 2.531}, "bond_angles_degrees": [98.4, 100.0, 102.5], "iao_charge": -0.05, "iao_charge_in_the_clean_stack": -0.02}, {"atom": "Ge25", "bonds_angstrom": {"Si40": 2.461, "Ge22": 2.535, "Ge19": 2.568}, "bond_angles_degrees": [95.2, 102.8, 102.8], "iao_charge": -0.16, "iao_charge_in_the_clean_stack": -0.02}, {"atom": "Ge42", "bonds_angstrom": {"Si36": 2.442, "Ge51": 2.479, "Ge50": 2.496}, "bond_angles_degrees": [101.5, 105.1, 105.5], "iao_charge": -0.05, "iao_charge_in_the_clean_stack": -0.02}], "distances_across_the_defect_angstrom": {"Si26–Ge41": 3.25, "Ge41–Ge25": 3.28, "Ge25–Ge42": 3.3, "Si26–Ge25": 3.44, "Ge41–Ge42": 3.54, "Si26–Ge42": 3.54}, "largest_move_of_a_host_atom_angstrom": {"within 5 Å": 0.49, "beyond": 0.1}, "hirshfeld_spins": {"Ge42": 0.32, "Ge41": 0.27, "Si26": 0.18, "Ge25": 0.09}, "hyperfine_couplings_MHz": [{"atom": "Si26", "isotope": "Si-29", "isotropic": -159.9, "principal_values": [-176.9, -152.3, -150.6]}, {"atom": "Ge41", "isotope": "Ge-73", "isotropic": -128.0, "principal_values": [-139.6, -122.4, -121.9]}, {"atom": "Ge42", "isotope": "Ge-73", "isotropic": -102.2, "principal_values": [-117.4, -94.7, -94.5]}, {"atom": "Ge25", "isotope": "Ge-73", "isotropic": -46.6, "principal_values": [-49.3, -45.6, -44.9]}], "localised_orbitals": [{"eV": 0.16, "spin": "up", "filling": 1.0, "share_on_the_near_atoms": 0.57, "largest_shares": {"Si26": 0.16, "Ge25": 0.12, "Si40": 0.05, "Si34": 0.04}}, {"eV": 0.35, "spin": "down", "filling": 1.0, "share_on_the_near_atoms": 0.59, "largest_shares": {"Ge25": 0.15, "Si26": 0.14, "Si40": 0.06, "Si34": 0.04}}, {"eV": 0.38, "spin": "up", "filling": 1.0, "share_on_the_near_atoms": 0.55, "largest_shares": {"Ge42": 0.14, "Ge25": 0.1, "Ge22": 0.06, "Si26": 0.04}}, {"eV": 0.43, "spin": "up", "filling": 1.0, "share_on_the_near_atoms": 0.56, "largest_shares": {"Ge41": 0.18, "Si26": 0.08, "Si38": 0.04, "Ge54": 0.04}}, {"eV": 0.97, "spin": "down", "filling": 0.0, "share_on_the_near_atoms": 0.58, "largest_shares": {"Ge42": 0.14, "Si26": 0.1, "Ge25": 0.06, "Ge41": 0.04}}, {"eV": 1.11, "spin": "down", "filling": 0.0, "share_on_the_near_atoms": 0.62, "largest_shares": {"Ge41": 0.18, "Ge42": 0.11, "Si38": 0.06, "Si26": 0.05}}], "included_correction_for_periodic_images_eV": 0.13, "near_atoms_angstrom": {"Ge25": [-1.15, -1.23, -1.03], "Ge41": [-1.17, 1.23, 1.13], "Si26": [1.18, 1.3, -1.12], "Ge42": [1.25, -1.35, 1.23], "Ge18": [2.63, 0.06, -2.68], "Ge22": [-2.86, -0.05, -2.49], "Ge19": [0.1, -2.72, -2.7], "Si34": [2.69, 2.74, 0.0], "Ge54": [-2.72, 0.03, 2.73], "Ge17": [0.05, 2.76, -2.72], "Ge49": [-0.03, 2.71, 2.78], "Ge50": [2.7, -0.04, 2.79], "Si38": [-2.75, 2.75, 0.06], "Si40": [-2.77, -2.8, -0.02], "Si36": [2.77, -2.83, 0.01], "Ge51": [0.03, -2.83, 2.8], "Ge9": [-1.61, 1.43, -3.96]}}, "change of HSE06's formation energy in a cell of twice the area, eV": 0.07, "higher_forms_without_the_electronic_search": {"r²SCAN": [{"eV_higher": 0.02, "net_spin_moment_mu_B": 2}]}}, {"charge": "−3", "formation_energy_eV": {"HSE06": 5.16, "HISS": 6.48, "r²SCAN": 4.39}, "in_HSE06": {"net_spin_moment_mu_B": 1, "atoms": [{"atom": "Si26", "bonds_angstrom": {"Si34": 2.408, "Ge17": 2.445, "Ge18": 2.458}, "bond_angles_degrees": [99.1, 100.1, 100.8], "iao_charge": -0.13, "iao_charge_in_the_clean_stack": 0.07}, {"atom": "Ge41", "bonds_angstrom": {"Si38": 2.477, "Ge49": 2.484, "Ge54": 2.502}, "bond_angles_degrees": [99.6, 99.9, 100.8], "iao_charge": -0.07, "iao_charge_in_the_clean_stack": -0.02}, {"atom": "Ge25", "bonds_angstrom": {"Si40": 2.524, "Ge22": 2.536, "Ge19": 2.58}, "bond_angles_degrees": [92.4, 99.5, 102.9], "iao_charge": -0.15, "iao_charge_in_the_clean_stack": -0.02}, {"atom": "Ge42", "bonds_angstrom": {"Ge51": 2.486, "Si36": 2.492, "Ge50": 2.497}, "bond_angles_degrees": [99.6, 101.0, 101.7], "iao_charge": -0.1, "iao_charge_in_the_clean_stack": -0.02}], "distances_across_the_defect_angstrom": {"Si26–Ge25": 3.18, "Ge25–Ge42": 3.2, "Ge41–Ge25": 3.22, "Si26–Ge41": 3.3, "Ge41–Ge42": 3.34, "Si26–Ge42": 3.42}, "largest_move_of_a_host_atom_angstrom": {"within 5 Å": 0.56, "beyond": 0.08}, "hirshfeld_spins": {"Ge41": 0.21, "Ge42": 0.16, "Si38": 0.07, "Si36": 0.07}, "hyperfine_couplings_MHz": [{"atom": "Ge41", "isotope": "Ge-73", "isotropic": -182.4, "principal_values": [-201.7, -173.5, -172.0]}, {"atom": "Ge42", "isotope": "Ge-73", "isotropic": -135.7, "principal_values": [-150.1, -129.2, -127.7]}, {"atom": "Si36", "isotope": "Si-29", "isotropic": -35.5, "principal_values": [-56.9, -25.4, -24.2]}, {"atom": "Si38", "isotope": "Si-29", "isotropic": -33.4, "principal_values": [-55.6, -23.0, -21.4]}], "localised_orbitals": [{"eV": 0.58, "spin": "down", "filling": 1.0, "share_on_the_near_atoms": 0.58, "largest_shares": {"Si26": 0.16, "Ge25": 0.12, "Si40": 0.06, "Si34": 0.04}}, {"eV": 0.59, "spin": "up", "filling": 1.0, "share_on_the_near_atoms": 0.57, "largest_shares": {"Si26": 0.13, "Ge25": 0.09, "Ge41": 0.08, "Ge19": 0.04}}, {"eV": 0.7, "spin": "down", "filling": 1.0, "share_on_the_near_atoms": 0.58, "largest_shares": {"Ge42": 0.09, "Ge25": 0.08, "Si26": 0.08, "Ge41": 0.07}}, {"eV": 0.74, "spin": "up", "filling": 1.0, "share_on_the_near_atoms": 0.55, "largest_shares": {"Ge42": 0.13, "Ge41": 0.11, "Si36": 0.06, "Si38": 0.05}}, {"eV": 1.27, "spin": "down", "filling": 0.0, "share_on_the_near_atoms": 0.6, "largest_shares": {"Ge41": 0.17, "Ge42": 0.13, "Si38": 0.07, "Si36": 0.07}}], "included_correction_for_periodic_images_eV": 0.27, "near_atoms_angstrom": {"Ge25": [-1.07, -1.12, -1.08], "Si26": [1.12, 1.19, -1.17], "Ge41": [-1.17, 1.15, 1.21], "Ge42": [1.16, -1.25, 1.23], "Si34": [2.64, 2.68, -0.04], "Ge18": [2.65, 0.06, -2.73], "Ge22": [-2.86, -0.05, -2.52], "Si38": [-2.72, 2.71, 0.07], "Ge19": [0.12, -2.71, -2.72], "Si40": [-2.71, -2.74, -0.05], "Ge17": [0.07, 2.75, -2.73], "Ge49": [-0.04, 2.69, 2.79], "Ge50": [2.69, -0.07, 2.8], "Si36": [2.73, -2.78, 0.05], "Ge54": [-2.76, 0.02, 2.78], "Ge51": [0.06, -2.82, 2.81], "Ge9": [-1.61, 1.44, -3.98]}}, "change of HSE06's formation energy in a cell of twice the area, eV": 0.06}, {"charge": "−4", "formation_energy_eV": {"HSE06": 6.26, "HISS": 7.88, "r²SCAN": 5.27}, "in_HSE06": {"net_spin_moment_mu_B": 0, "atoms": [{"atom": "Si26", "bonds_angstrom": {"Si34": 2.419, "Ge17": 2.46, "Ge18": 2.465}, "bond_angles_degrees": [98.6, 98.8, 100.5], "iao_charge": -0.1, "iao_charge_in_the_clean_stack": 0.07}, {"atom": "Ge41", "bonds_angstrom": {"Si38": 2.439, "Ge49": 2.504, "Ge54": 2.515}, "bond_angles_degrees": [95.5, 98.0, 98.3], "iao_charge": -0.15, "iao_charge_in_the_clean_stack": -0.02}, {"atom": "Ge25", "bonds_angstrom": {"Si40": 2.549, "Ge22": 2.555, "Ge19": 2.607}, "bond_angles_degrees": [90.5, 98.0, 101.5], "iao_charge": -0.1, "iao_charge_in_the_clean_stack": -0.02}, {"atom": "Ge42", "bonds_angstrom": {"Si36": 2.448, "Ge51": 2.513, "Ge50": 2.518}, "bond_angles_degrees": [95.4, 99.8, 101.0], "iao_charge": -0.15, "iao_charge_in_the_clean_stack": -0.02}], "distances_across_the_defect_angstrom": {"Ge25–Ge42": 3.05, "Ge41–Ge25": 3.07, "Si26–Ge25": 3.07, "Si26–Ge41": 3.21, "Si26–Ge42": 3.28, "Ge41–Ge42": 3.37}, "largest_move_of_a_host_atom_angstrom": {"within 5 Å": 0.65, "beyond": 0.1}, "localised_orbitals": [{"eV": 0.78, "spin": "both", "filling": 1.0, "share_on_the_near_atoms": 0.57, "largest_shares": {"Si26": 0.16, "Ge25": 0.1, "Si40": 0.07, "Si34": 0.04}}, {"eV": 0.91, "spin": "both", "filling": 1.0, "share_on_the_near_atoms": 0.57, "largest_shares": {"Ge41": 0.1, "Ge25": 0.08, "Si26": 0.07, "Ge19": 0.05}}, {"eV": 1.04, "spin": "both", "filling": 1.0, "share_on_the_near_atoms": 0.56, "largest_shares": {"Ge42": 0.14, "Ge41": 0.11, "Si36": 0.06, "Si38": 0.06}}], "included_correction_for_periodic_images_eV": 0.47, "near_atoms_angstrom": {"Ge25": [-1.02, -1.08, -1.02], "Si26": [1.11, 1.13, -1.14], "Ge41": [-1.19, 1.14, 1.1], "Ge42": [1.18, -1.26, 1.09], "Si34": [2.63, 2.66, -0.03], "Ge22": [-2.84, -0.05, -2.48], "Ge18": [2.66, 0.04, -2.72], "Ge19": [0.14, -2.7, -2.7], "Ge17": [0.06, 2.73, -2.69], "Ge49": [-0.09, 2.66, 2.75], "Si40": [-2.7, -2.73, -0.04], "Ge50": [2.67, -0.1, 2.76], "Si38": [-2.76, 2.74, 0.13], "Ge54": [-2.75, 0.07, 2.75], "Ge51": [0.09, -2.79, 2.77], "Si36": [2.76, -2.82, 0.07], "Ge9": [-1.61, 1.44, -3.97]}}, "change of HSE06's formation energy in a cell of twice the area, eV": 0.05}], "HSE06's levels beyond that range, without the electronic search, eV": {"+2/+1": -0.53}, "agreement_of_the_functionals": {"formation_energies_of_one_sign": "6 of 6"}, "run_times": ["r²SCAN relaxation in our DFT code (212 atoms): 55 s on 16 vCPUs (AMD EPYC).", "search of the defect's forms with the learned potential PET-MAD, 2 runs (211 atoms): 193 to 233 s each on 16 vCPUs (Intel Xeon).", "r²SCAN single point with a search for lower states in our DFT code (212 atoms): 140 s on 16 vCPUs (AMD EPYC).", "r²SCAN rough single points on the proposed forms in our DFT code, 3 runs (211 atoms): 30 to 151 s each on 16 vCPUs (AMD EPYC, AMD EPYC 9755).", "r²SCAN relaxation in our DFT code, 44 runs (211 atoms): 11 to 48 s each on one H100.", "relaxations with a learned potential, and not DFT, 14 runs (211 atoms): 5 to 14 s each on one shared H100.", "r²SCAN single point with a search for lower states in our DFT code, 7 runs (211 atoms): 14 to 25 s each on one H100.", "HSE06 relaxation in our DFT code (212 atoms): 328 s on 16 vCPUs (AMD EPYC).", "HSE06 single point with a search for lower states in our DFT code (212 atoms): 38 s on one H200.", "HSE06 relaxation in our DFT code, 16 runs (211 to 423 atoms): 17 to 179 s each on one H100.", "HSE06 single point with a search for lower states in our DFT code, 16 runs (211 atoms): 41 to 172 s each on one H100.", "HISS single point with a search for lower states in our DFT code, 7 runs (211 to 212 atoms): 57 to 141 s each on one H100.", "TASK single point with a search for lower states in our DFT code, 6 runs (211 atoms): 12 to 28 s each on one H100.", "TASK single point with a search for lower states in our DFT code (212 atoms): 139 s on 16 vCPUs (AMD EPYC).", "HSE06 relaxation in our DFT code (424 atoms): 44 s on one H200."]}